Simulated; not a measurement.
{"formula": "CeAu2Cl6", "space_group": "C2/c", "property": "Mössbauer parameters", "of": {"nucleus": "197Au"}, "method": {"name": "r²SCAN+rVV10", "program": "dft", "known_error": "Those of linear gold(I) were 11 to 38% too small, and those of square-planar gold(III) up to 1.9 mm/s off, most of all where the measured one is near zero. These runs use the DFT code's usual PAW data, as the ground state did."}, "notes": ["The hyperfine field rests on the calculated magnetic order, leaves out its orbital and dipolar parts, which can be as large, and isn't given as a value. It has hardly been tested at this nucleus, and may be several times off.", "Spin–orbit coupling is left out, which can move the gradients at and beside Ce and Au. In our tests it moved some heavy elements' by next to nothing, and Bi's in Bi₂Se₃ by over half.", "The gradients are those of the magnetic state, whose order, uneven filling of the orbitals or slight distortion can give a site a gradient or an asymmetry that the structure's symmetry forbids.", "The remaining notes are on the crystal's structure and ground state.", "r²SCAN leaves the 4f electron of trivalent Ce at the Fermi level, which can make an insulator a metal. A partly filled 4f shell has several states in r²SCAN, and a calculation can end in one that is up to 0.1 eV per atom above the lowest.", "Without a U, r²SCAN+rVV10 can turn an insulating oxide or halide with moments into a metal.", "r²SCAN+rVV10 can give a metal moments that are too large, or that the real one lacks, and can choose the wrong order."], "caution": "The crystal's structure or ground state is in some doubt; see the notes after the results.", "structure": {"cell": {"a": 12.54, "b": 12.039, "c": 6.526, "beta": 100.47}, "sites": [["Ce", "4e", 0, 0.1129, 0.25], ["Au", "8f", 0.1186, 0.4996, 0.3253], ["Cl", "8f", 0.119, 0.0635, 0.6276], ["Cl", "8f", 0.1297, 0.2375, 0.1048], ["Cl", "8f", 0.1269, 0.3648, 0.5794]], "relaxed_in": "r²SCAN+rVV10", "starting_structure": "a calculated one from the Alexandria database"}, "values": {"sites": {"Au": {"isomer_shift_mm_per_s": null, "quadrupole_splitting_mm_per_s": -3.17, "Vzz_1e21_V_per_m2": -29.4, "asymmetry": 0.34, "Vzz_axis": "towards a neighbouring Cl", "contact_hyperfine_field_T": null}}}, "ground_state": {"method": "r²SCAN+rVV10", "program": "dft", "energy_above_hull_meV_per_atom": 92, "magnetic_order": "ferromagnetic", "kind_of_order_is_decided_in_this_method": false}, "notes_on_the_results": {"notes": ["The parameters are for atoms at rest. Velocities are for the γ ray of 77.3 keV. The splitting has the sign of eQVzz, for the ground level's tabulated quadrupole moment Q of +547 mb (Stone, IAEA, INDC(NDS)-0833, 2021).", "At Au the isomer shift comes out as −0.82 to −0.77 mm/s.", "At Au the calculation gives a contact hyperfine field of −3.7 to 0.0 T, counted as positive along the crystal's net spin moment.", "By Löwdin's projections in the DFT code, Au's d orbitals hold 9.68 electrons, and dxy + dx²−y² − (dxz + dyz)/2 − dz² is +0.26, with z along the axis of Vzz. These counts move charge from anions to cations, so they compare only between sites with like neighbours, and to about 0.03 electron. A positive imbalance makes Vzz more positive, but uneven p orbitals, which aren't counted, often outweigh it.", "The isomer shift is against a source in Pt, from the density at the nucleus by a straight line that is fitted to the measured shifts of 12 sites. It misses those by nearly a fifth of their range, so the shift isn't given as a value.", "The remaining notes are on the crystal's structure and ground state.", "The crystal's relaxation moved far from the starting structure.", "The magnetic order is undecided, since the lowest states are too close to rank with confidence.", "In its magnetic order, a distortion shifts atoms by up to 0.04 Å, which is averaged out in the structure that is given."]}, "run_times": {"this_property": ["r²SCAN+rVV10 single point with electric field gradients (18 atoms, 405 k-points, spin-polarised): 8.7 min on 16 vCPUs (Intel Xeon).", "r²SCAN+rVV10 single point with electric field gradients on a coarser k-mesh as a check (18 atoms, 196 k-points, spin-polarised): 4.6 min on 16 vCPUs (Intel Xeon).", "r²SCAN+rVV10 single point (18 atoms, 196 k-points, spin-polarised): 4.4 min on 16 vCPUs (AMD EPYC).", "Together these used 4.7 vCPU-hours."]}}